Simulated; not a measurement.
{"material": "amorphous SiO₂/largely crystalline HfO₂ with an oxide layer of 50% Ca and 50% Sn", "family": "dipole layers between amorphous silica and largely crystalline hafnia", "design": {"dopant": "Sn", "codopant": "Ca", "share": 50}, "added_cations_1e14_per_cm2": {"Ca": 3.63, "Sn": 3.63}, "method": "Learned potentials made this structure. NEP89 quenched the two films, and PET-MAD relaxed them, and then, with every mass set to 25 u, melted the middle of the stack at 5000 K, held it at 3200 K for 4.5 ps, cooled it to 1400 K in 9 ps and then to 100 K, and relaxed it. r²SCAN at 500 eV (PAW, Γ point, dipole correction) then relaxed it for up to 12 steps, towards 0.12 eV/Å. Atoms tagged 0 stayed where the potentials put them, and those tagged 2 moved as one body. The undoped stacks' and crystalline oxides' values were calculated beforehand in the DFT code, with the same PAW files. A threshold shift is the vacuum step of a blank, which is the same stack with a layer of HfO₂, less this stack's.", "check_against_measurements": "This method missed its check: for six elements, differences between mean shifts were 0.32 V off, where 0.25 was allowed and predicting no change gives 0.44. That supports a large change's direction, and not its size. The other quantities are unchecked. No measured shift was compared for Ca. No measured shift was compared for Sn.", "limits": "There is no silicon channel, gate metal or fixed charge, and the layer was put at the interface by hand. The potentials have no explicit long-range electrostatics. PET-MAD's energies favour large dipoles more than r²SCAN's do, so it probably exaggerates differences between layers. The slab's free faces can set its gap. The melt's height is fixed by an assumed volume for each oxide, which the added thickness mostly repeats.", "note": "This is one small glass. Its step scatters from glass to glass by 0.6 to 1.2 V, depending on the layer, so only the mean of many is a prediction. A state's shares are as the DFT code divides it among the atoms, and another division would give other shares.", "zero_of_the_shifts": "The blank only adds HfO₂ to HfO₂, which should shift nothing, yet its vacuum step lies 0.26 ± 0.05 V from that of the stack with no layer, for an unknown cause. So the zero of these shifts is unsure by about that much, and those from the blank were mostly more negative than the measured ones.", "threshold_shift_of_all_cells_V": {"mean": -0.522, "standard_error": 0.074, "cells": 123, "mean_from_the_stack_with_no_layer": -0.273}, "r2SCAN": {"vacuum_step_hafnia_less_silica_eV": -1.286, "slab_gap_eV": 2.53, "highest_filled_state_shares": {"O": 0.93, "Si": 0.03, "Hf": 0.02, "Ca": 0.01, "Sn": 0.0}, "lowest_empty_state_shares": {"O": 0.58, "Si": 0.03, "Hf": 0.03, "Ca": 0.01, "Sn": 0.35}, "threshold_shift_V": 0.259, "largest_force_left_eV_per_angstrom": 0.098, "dopants": {"Ca": {"effective_coordination_number": 4.36, "oxygen_bond_angstrom": 2.325, "share_of_its_oxygens_on_Si": 0.65, "share_of_its_oxygens_on_Hf": 0.53}, "Sn": {"effective_coordination_number": 4.58, "oxygen_bond_angstrom": 2.014, "share_of_its_oxygens_on_Si": 0.53, "share_of_its_oxygens_on_Hf": 0.47}}, "Si_O_Si_bridges": 37, "oxygens_on_one_Si": 22, "O_O_bonds": 0}, "structure_from_the_learned_potentials": {"cell_angstrom": [10.5, 10.5, 29.0], "elements": "O Si O Si O O O O O O Si O Si O O O O Si O Si O O O Si O O Si O O O O Si Si Si O O Si O Si O O O O O O O Si Si Si O Si O Si Si O Si O O O O Si O Si Si O O O O O O Si O O Hf O O O O O O O Hf O O Hf O O Hf Hf Hf Hf O O O O O Hf O O O O O Hf O Hf Hf Hf O Hf O Hf Hf O O O Hf O Hf Hf O O O O Hf O O O O O O Hf O O Hf O O Hf O O Hf Hf O O O Ca O O O Ca O O Sn Sn O Sn O Sn O O Ca O O O Ca", "tags": "10001100010110110101101110011001111100011100111000100111100001000000010011211212221112221112221121211221212112211211211221221222211222112112221111111111111111111111", "positions_angstrom": [[1.525, 3.51, 10.081], [8.499, 0.38, 6.547], [6.005, 5.307, 8.139], [9.253, 5.872, 7.082], [6.255, 1.994, 12.188], [5.838, 8.385, 12.3], [2.183, 1.842, 8.327], [8.112, 10.235, 7.99], [0.698, 2.908, 6.407], [9.4, 5.467, 10.647], [9.8, 2.844, 7.254], [0.78, 6.296, 15.784], [1.014, 2.074, 9.445], [5.594, 0.103, 7.52], [9.581, 8.401, 15.691], [7.564, 7.183, 10.635], [1.512, 9.627, 7.996], [6.182, 7.981, 10.773], [10.091, 1.973, 8.591], [9.069, 6.954, 10.016], [4.253, 3.928, 9.678], [7.318, 10.379, 5.535], [6.616, 1.088, 9.744], [2.893, 4.295, 10.413], [6.22, 9.108, 9.608], [7.854, 5.862, 6.249], [1.434, 7.113, 6.232], [5.888, 2.148, 14.836], [2.747, 8.41, 10.0], [1.994, 0.681, 5.967], [9.397, 4.352, 7.62], [6.845, 2.192, 16.201], [2.024, 4.021, 13.184], [9.741, 6.825, 15.468], [4.591, 5.15, 16.431], [4.975, 6.944, 10.325], [5.011, 2.874, 6.332], [5.503, 6.865, 6.032], [4.252, 7.87, 6.039], [4.547, 9.742, 16.075], [3.241, 7.123, 12.299], [0.893, 1.14, 10.749], [9.069, 6.907, 8.345], [4.816, 9.271, 5.323], [10.026, 8.07, 10.611], [2.592, 5.843, 10.103], [5.909, 1.149, 13.514], [2.5, 8.381, 8.388], [2.096, 2.129, 6.723], [8.59, 2.023, 6.524], [3.424, 7.07, 10.705], [5.71, 4.23, 5.751], [5.738, 3.947, 9.015], [1.09, 9.608, 18.745], [4.438, 0.436, 13.63], [7.172, 2.131, 10.837], [6.829, 3.599, 10.149], [1.685, 7.072, 7.852], [0.053, 6.23, 6.114], [9.991, 10.393, 6.241], [1.025, 9.971, 6.466], [6.862, 10.387, 13.836], [6.66, 10.376, 8.702], [6.28, 5.552, 6.538], [3.852, 8.416, 7.506], [5.303, 1.534, 5.45], [3.381, 3.003, 6.298], [5.571, 2.79, 7.876], [1.128, 8.597, 5.638], [8.489, 6.063, 16.246], [5.718, 0.02, 5.897], [2.946, 6.941, 5.547], [2.792, 2.673, 17.851], [6.307, 1.215, 19.458], [6.346, 9.226, 21.857], [8.154, 5.38, 20.045], [0.981, 8.02, 19.177], [6.343, 3.979, 21.858], [2.622, 5.176, 17.979], [8.096, 3.653, 23.669], [8.095, 8.904, 23.67], [4.593, 5.093, 22.152], [6.741, 7.97, 15.088], [1.125, 0.033, 20.104], [9.714, 1.345, 19.475], [9.844, 9.227, 21.853], [1.102, 1.21, 23.616], [8.094, 10.342, 22.143], [2.787, 6.255, 16.159], [2.926, 1.394, 19.559], [9.764, 6.692, 19.611], [9.847, 1.252, 21.662], [4.596, 1.21, 23.616], [2.842, 3.98, 21.859], [4.603, 7.821, 19.726], [8.715, 1.868, 11.092], [4.596, 10.341, 22.144], [4.486, 5.292, 19.831], [1.092, 3.651, 23.677], [10.018, 2.769, 17.936], [1.122, 2.504, 19.924], [6.345, 6.503, 21.667], [2.844, 7.757, 23.248], [10.001, 5.281, 18.203], [2.844, 2.504, 23.244], [6.465, 6.145, 15.978], [9.845, 2.506, 23.244], [6.073, 5.435, 14.022], [4.586, 9.115, 18.051], [1.09, 8.904, 23.671], [1.094, 5.091, 22.151], [1.085, 3.894, 18.555], [4.632, 2.559, 19.699], [2.847, 1.257, 21.656], [8.126, 0.202, 20.055], [2.918, 6.665, 19.478], [4.59, 3.651, 23.672], [6.435, 6.707, 19.414], [5.27, 9.008, 14.291], [9.848, 3.976, 21.857], [8.087, 1.214, 23.614], [1.18, 5.415, 20.054], [1.101, 6.463, 23.62], [1.093, 10.343, 22.143], [6.512, 5.066, 18.128], [2.849, 6.507, 21.664], [2.843, 9.231, 21.862], [9.844, 6.502, 21.666], [8.096, 6.462, 23.622], [3.289, 4.138, 12.041], [4.543, 3.998, 18.166], [6.343, 1.253, 21.658], [4.596, 8.9, 23.67], [6.345, 7.754, 23.248], [2.538, 10.184, 18.149], [9.358, 6.649, 13.822], [9.845, 7.759, 23.246], [3.096, 7.598, 17.592], [4.46, 0.037, 19.952], [6.342, 2.505, 23.242], [8.096, 5.092, 22.149], [4.595, 6.46, 23.626], [7.905, 2.561, 19.274], [6.248, 10.163, 18.25], [0.917, 9.453, 11.353], [9.24, 3.374, 13.258], [2.895, 4.688, 14.428], [5.626, 2.302, 17.384], [3.825, 1.314, 15.745], [10.19, 10.438, 12.972], [1.472, 2.532, 13.361], [9.574, 5.151, 12.558], [8.35, 4.098, 18.021], [3.987, 7.287, 14.822], [4.303, 5.827, 13.41], [10.231, 10.268, 18.144], [10.203, 1.802, 12.443], [8.192, 7.774, 19.139], [1.02, 5.124, 12.648], [8.155, 9.396, 17.207], [7.541, 3.667, 16.227], [7.819, 0.996, 16.47], [5.948, 7.508, 17.561], [8.613, 8.983, 13.694]]}, "structure_after_r2SCAN": {"cell_angstrom": [10.5, 10.5, 29.0], "elements": "O Si O Si O O O O O O Si O Si O O O O Si O Si O O O Si O O Si O O O O Si Si Si O O Si O Si O O O O O O O Si Si Si O Si O Si Si O Si O O O O Si O Si Si O O O O O O Si O O Hf O O O O O O O Hf O O Hf O O Hf Hf Hf Hf O O O O O Hf O O O O O Hf O Hf Hf Hf O Hf O Hf Hf O O O Hf O Hf Hf O O O O Hf O O O O O O Hf O O Hf O O Hf O O Hf Hf O O O Ca O O O Ca O O Sn Sn O Sn O Sn O O Ca O O O Ca", "tags": "10001100010110110101101110011001111100011100111000100111100001000000010011211212221112221112221121211221212112211211211221221222211222112112221111111111111111111111", "positions_angstrom": [[1.517, 3.55, 10.039], [8.499, 0.38, 6.547], [6.005, 5.307, 8.139], [9.253, 5.872, 7.082], [6.258, 2.149, 12.096], [5.779, 8.423, 12.226], [2.183, 1.842, 8.327], [8.112, 10.235, 7.99], [0.698, 2.908, 6.407], [9.403, 5.485, 10.614], [9.8, 2.844, 7.254], [0.843, 6.423, 15.653], [1.016, 2.1, 9.436], [5.594, 0.103, 7.52], [9.66, 8.53, 15.544], [7.598, 7.247, 10.651], [1.512, 9.627, 7.996], [6.181, 7.982, 10.729], [10.091, 1.973, 8.591], [9.089, 6.981, 10.006], [4.275, 3.894, 9.694], [7.318, 10.379, 5.535], [6.681, 1.078, 9.756], [2.9, 4.305, 10.376], [6.188, 9.099, 9.565], [7.854, 5.862, 6.249], [1.434, 7.113, 6.232], [5.85, 2.254, 14.709], [2.776, 8.422, 9.986], [1.994, 0.681, 5.967], [9.397, 4.352, 7.62], [6.885, 2.35, 16.01], [2.062, 4.102, 13.147], [9.811, 6.953, 15.346], [4.681, 5.345, 16.235], [5.0, 6.908, 10.3], [5.011, 2.874, 6.332], [5.503, 6.865, 6.032], [4.252, 7.87, 6.039], [4.581, 9.925, 15.915], [3.208, 7.11, 12.228], [0.926, 1.19, 10.756], [9.069, 6.907, 8.345], [4.816, 9.271, 5.323], [10.061, 8.092, 10.589], [2.627, 5.844, 10.008], [5.902, 1.266, 13.383], [2.5, 8.381, 8.388], [2.096, 2.129, 6.723], [8.59, 2.023, 6.524], [3.44, 7.06, 10.648], [5.71, 4.23, 5.751], [5.738, 3.947, 9.015], [1.158, 9.827, 18.505], [4.443, 0.535, 13.462], [7.231, 2.185, 10.788], [6.906, 3.631, 10.068], [1.685, 7.072, 7.852], [0.053, 6.23, 6.114], [9.991, 10.393, 6.241], [1.025, 9.971, 6.466], [6.886, 10.518, 13.656], [6.66, 10.376, 8.702], [6.28, 5.552, 6.538], [3.852, 8.416, 7.506], [5.303, 1.534, 5.45], [3.381, 3.003, 6.298], [5.571, 2.79, 7.876], [1.128, 8.597, 5.638], [8.561, 6.189, 16.128], [5.718, 0.02, 5.897], [2.946, 6.941, 5.547], [2.881, 2.858, 17.612], [6.391, 1.438, 19.215], [6.423, 9.457, 21.623], [8.223, 5.613, 19.826], [1.041, 8.246, 18.951], [6.421, 4.21, 21.624], [2.735, 5.358, 17.793], [8.174, 3.884, 23.435], [8.173, 9.135, 23.436], [4.671, 5.324, 21.918], [6.826, 8.139, 14.941], [1.194, 0.255, 19.862], [9.791, 1.56, 19.227], [9.922, 9.458, 21.62], [1.18, 1.442, 23.383], [8.172, 10.573, 21.91], [2.856, 6.434, 16.006], [2.999, 1.607, 19.329], [9.84, 6.905, 19.387], [9.925, 1.484, 21.429], [4.674, 1.442, 23.382], [2.92, 4.211, 21.625], [4.675, 8.036, 19.55], [8.763, 1.942, 11.116], [4.674, 10.572, 21.911], [4.594, 5.512, 19.613], [1.17, 3.882, 23.443], [10.11, 2.971, 17.681], [1.199, 2.729, 19.694], [6.422, 6.734, 21.433], [2.922, 7.988, 23.015], [10.079, 5.464, 18.015], [2.922, 2.735, 23.01], [6.531, 6.32, 15.815], [9.923, 2.738, 23.011], [6.165, 5.588, 13.858], [4.665, 9.323, 17.886], [1.168, 9.135, 23.437], [1.172, 5.322, 21.918], [1.168, 4.102, 18.328], [4.689, 2.779, 19.508], [2.925, 1.488, 21.423], [8.21, 0.434, 19.813], [3.009, 6.868, 19.278], [4.668, 3.882, 23.439], [6.521, 6.9, 19.214], [5.306, 9.148, 14.171], [9.926, 4.207, 21.624], [8.165, 1.445, 23.38], [1.262, 5.637, 19.823], [1.178, 6.694, 23.387], [1.171, 10.574, 21.91], [6.6, 5.246, 17.917], [2.927, 6.738, 21.43], [2.921, 9.462, 21.628], [9.922, 6.734, 21.433], [8.174, 6.694, 23.388], [3.295, 4.177, 11.993], [4.641, 4.189, 17.976], [6.421, 1.484, 21.424], [4.674, 9.132, 23.436], [6.423, 7.986, 23.015], [2.604, 10.397, 17.914], [9.401, 6.743, 13.72], [9.923, 7.99, 23.012], [3.167, 7.799, 17.404], [4.529, 0.253, 19.708], [6.42, 2.737, 23.008], [8.174, 5.324, 21.915], [4.673, 6.691, 23.392], [7.998, 2.786, 19.019], [6.338, 10.35, 18.05], [0.951, 9.497, 11.316], [9.31, 3.434, 13.278], [2.945, 4.811, 14.357], [5.737, 2.476, 17.246], [3.71, 1.441, 15.542], [10.258, 10.495, 12.961], [1.533, 2.606, 13.378], [9.594, 5.196, 12.522], [8.443, 4.3, 17.728], [4.053, 7.448, 14.662], [4.371, 5.924, 13.322], [10.307, 10.49, 17.897], [10.261, 1.858, 12.458], [8.272, 7.987, 18.916], [1.036, 5.175, 12.59], [8.229, 9.592, 17.02], [7.576, 3.828, 15.978], [7.89, 1.168, 16.222], [6.0, 7.685, 17.378], [8.626, 9.058, 13.555]]}, "run_times": ["melt and quench of 2 cells with the learned potential PET-MAD, 64 runs (164 atoms): 2,916 to 5,098 s each on 4 vCPUs (AMD EPYC, Intel Xeon).", "r²SCAN relaxation, 128 runs (164 atoms): 119 to 1,020 s each on 16 vCPUs (AMD EPYC, Intel Xeon).", "HSE06 single point, 2 runs (164 atoms): 821 to 843 s each on 16 vCPUs (Intel Xeon)."]}